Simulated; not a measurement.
{"formula": "VSbF5", "space_group": "C2/c", "property": "Mössbauer parameters", "of": {"nucleus": "121Sb"}, "method": {"name": "r²SCAN", "program": "dft", "known_error": "In our tests its isomer shifts missed 16 measured ones by 0.5 mm/s on average, and its quadrupole couplings missed 83 measured ones of various elements, three of them Sb's, by 10% in the median."}, "notes": ["The parameters are for atoms at rest. Velocities are for the γ ray of 37.13 keV. They are calculated without the U, on the structure and in the magnetic order that r²SCAN+U gave. The coupling is eQVzz, for the ground level's tabulated quadrupole moment Q of −543 mb (Stone, IAEA, INDC(NDS)-0833, 2021).", "The hyperfine field rests on the calculated magnetic order, leaves out its orbital and dipolar parts, and isn't given as a value. At Sb in Pd₂MnSb it was 15% too large (Phys. Rev. C 13, OSTI 7362589).", "The isomer shift is against InSb, from the density at the nucleus by a straight line that is fitted to the measured shifts of 16 sites. In our tests that line put InSb itself at +0.47 mm/s, and not at zero. How well it ranks similar crystals hasn't been tested.", "Spin–orbit coupling is left out, which can move the gradients at and beside Sb. In our tests it moved some heavy elements' by next to nothing, and Bi's in Bi₂Se₃ by over half.", "The gradients are those of the magnetic state, whose order, uneven filling of the orbitals or slight distortion can give a site a gradient or an asymmetry that the structure's symmetry forbids.", "The remaining notes are on the crystal's structure and ground state.", "In our tests on five chlorides and bromides, the gap in r²SCAN with a U was up to 1.5 eV too narrow. We have tested no fluoride, whose gap may be several eV too narrow.", "r²SCAN+U can choose the wrong magnetic order, or give one to a crystal that really has none."], "values": {"sites": {"Sb": {"isomer_shift_mm_per_s": -7.41, "quadrupole_coupling_mm_per_s": 9.98, "Vzz_1e21_V_per_m2": -22.8, "asymmetry": 0.7, "Vzz_axis": "along b", "contact_hyperfine_field_T": null}}}, "structure": {"cell": {"a": 8.434, "b": 6.785, "c": 7.943, "beta": 110.19}, "sites": [["V", "4a", 0, 0, 0], ["Sb", "4e", 0, 0.4957, 0.25], ["F", "4e", 0, 0.0688, 0.25], ["F", "8f", 0.0486, 0.3025, 0.5902], ["F", "8f", 0.2438, 0.4342, 0.9092]], "relaxed_in": "r²SCAN+U (U = 1 eV on V)", "starting_structure": "a calculated one from the Alexandria database"}, "ground_state": {"method": "r²SCAN+U", "program": "dft", "energy_above_hull_meV_per_atom": 135, "magnetic_order": "antiferromagnetic"}, "notes_on_the_results": {"notes": ["At Sb the calculation gives a contact hyperfine field of zero.", "By Löwdin's projections, Sb's valence shell holds 1.81 s and 1.43 p electrons, of which the p orbital along the axis of Vzz holds 0.61 electrons, and the two across it 0.41 each on average. These counts move charge from anions to cations, so they compare only between sites with like neighbours, and to about 0.03 electron. In our tests such counts followed large changes of a gradient, but not always those of about 10%. In a few test crystals an s electron was worth about −19 mm/s of shift, and a p electron +1."]}, "run_times": {"this_property": ["r²SCAN single point (14 atoms, 48 k-points, spin-polarised): 20 s on 4 vCPUs (AMD EPYC).", "r²SCAN single point (14 atoms, 180 k-points, spin-polarised): 14 s on 16 vCPUs (AMD EPYC).", "r²SCAN single point with electric field gradients (14 atoms, 180 k-points, spin-polarised): 28 s on 16 vCPUs (AMD EPYC).", "r²SCAN single point (14 atoms, 180 k-points, spin-polarised): 34 s on 16 vCPUs (AMD EPYC).", "Together these used 22 vCPU-minutes."]}}